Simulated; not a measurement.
{"formula": "Mg4TeSe2S", "space_group": "P-4m2", "property": "point defect", "of": {"defect": "Te vacancy"}, "method": {"name": "HSE06 supercell at one k-point, with the atoms held where r²SCAN+rVV10 left them after a search in PBEsol, and corrected for its size", "program": "VASP 6.6.1, with our DFT code for the band gap and the permittivities, and pydefect 0.10.1 for the correction", "known_error": "Seven anion vacancies' levels were 0.5 eV from measured ones on average."}, "notes": ["Charges from +2 to −2 were calculated, in a supercell of 48 atoms whose images lie 9.5 Å apart. There, at one mean-value k-point, away from Γ, VASP relaxed 13 defect structures with PBEsol, and then, with r²SCAN+rVV10, the best at each charge that the defect held. A relaxation stops, often at its first step in the second functional, once it is predicted to gain under 4 meV more in the first or 8 meV in the second, and that gain is counted. One that runs out of steps may have up to 50 meV left. The size correction (after Kumagai and Oba) uses a static permittivity of 6.8 to 6.9 by axis.", "The remaining notes are on the crystal's structure and ground state.", "The gap in r²SCAN+rVV10 is typically 20 to 30% too narrow, by our tests."], "caution": "Some of these results are doubtful; see the notes after them.", "structure": {"cell": {"a": 4.259, "c": 11.794}, "sites": [["Mg", "2g", 0, 0.5, 0.1467], ["Mg", "2g", 0, 0.5, 0.6077], ["Te", "1a", 0, 0, 0], ["Se", "2f", 0.5, 0.5, 0.2702], ["S", "1d", 0, 0, 0.5]], "relaxed_in": "r²SCAN+rVV10", "starting_structure": "a calculated one, made by putting other elements into a structure from the Materials Project or the Crystallography Open Database and relaxing it with the learned potential PET-OMat"}, "values": {"host_band_gap_eV": 2.86, "stable_charges": [2, 0, -1], "further_charges_may_be_stable": true, "transition_levels": [{"charges": "+2/0", "above_valence_band_eV": 1.28, "below_conduction_band_eV": 1.58}, {"charges": "0/-1", "above_valence_band_eV": 2.51, "below_conduction_band_eV": 0.35}]}, "ground_state": {"method": "r²SCAN+rVV10", "program": "our DFT code", "energy_above_hull_meV_per_atom": 48, "magnetic_order": "none"}, "notes_on_the_results": {"notes": ["VASP then ran HSE06 on five of the defect's structures and on the perfect cell, with the atoms held. Those are the states that were stable in r²SCAN or might become so, and the hybrid hasn't tested any other charge. The valence-band top is the perfect cell's highest level, moved by r²SCAN's step from its k-point to the true top, and the gap of 2.9 eV is HSE06's by our DFT code. These values leave out spin–orbit coupling, which narrows the ground state's gap by 0.05 eV.", "As the Fermi level rises through the gap, the defect's charge goes from +2 to 0, then −1. (+2/0) lies 1.28 eV above the valence-band top and 1.58 eV below the conduction-band bottom. It takes more than one electron at once, but there the charge +1 lies 0.08 eV higher, so near that a negative U isn't shown. (0/−1) lies 2.51 eV above the valence-band top and 0.35 eV below the conduction-band bottom.", "Counting from the valence-band top, the study from r²SCAN+rVV10's energies, in the same gap, has (+2/+1) at 1.20 eV; (+1/0) at 1.20 eV; (0/−1) at 2.45 eV.", "At a charge of +2, its 4 nearest Mg (at first 2.74 Å away) move about 0.55 Å outwards. At a charge of 0, its 4 nearest Mg (at first 2.74 Å away) move about 0.45 Å inwards. At a charge of −1, with one unpaired electron and 54% of the atoms' spin on four Mg, its 4 nearest Mg (at first 2.74 Å away) move about 0.55 Å inwards.", "HSE06 often makes so wide a gap too narrow, by a few tenths of an eV or, in the widest, by over 2 eV, so levels may lie further from one edge or both than is given, and one just inside the true gap may be missed."]}, "run_times": {"this_property": ["Our DFT code, r²SCAN single point, 2 runs (8 atoms): 8 s (50 k-points) and 14 s (196 k-points) on 4 vCPUs (AMD EPYC).", "Our DFT code, r²SCAN single point with band energies, 2 runs (8 atoms, 50 k-points): 8 s (bands at 11 k-points) and 14 s (bands at 41 k-points) on 4 vCPUs (AMD EPYC).", "Our DFT code, HSE06 single point with band energies (8 atoms, 50 k-points, bands at 3 k-points): 52 s on 16 vCPUs (AMD EPYC).", "Our DFT code, r²SCAN single point with band energies (8 atoms, 147 k-points, bands at 4 k-points): 11 s on 4 vCPUs (AMD EPYC).", "Our DFT code, r²SCAN DFPT Γ-point phonons, permittivity and Born charges with their ground state (8 atoms, 100 k-points, further k-points of its own for the field's response): 35 s on 16 vCPUs (AMD EPYC).", "pydefect, finite-size charge corrections, 18 runs: 1 to 4 s each on 4 vCPUs, summing to 41 s.", "Its runs, timed or not, include those on the perfect crystal, and the semilocal search for the defect's structures."]}}